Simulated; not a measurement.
{"material": "amorphous SiO₂/largely crystalline HfO₂ with an oxide layer of 50% La and 50% Nb, at 10.9×10¹⁴ cations/cm²", "family": "thinner and thicker dipole layers between amorphous silica and largely crystalline hafnia", "design": {"dopant": "La", "codopant": "Nb", "share": 50, "cations": 12}, "added_cations_1e14_per_cm2": {"La": 5.44, "Nb": 5.44}, "method": "Learned potentials made this structure. NEP89 quenched the two films, and PET-MAD relaxed them, and then, with every mass set to 25 u, melted the middle of the stack at 5000 K, held it at 3200 K for 4.5 ps, cooled it to 1400 K in 9 ps and then to 100 K, and relaxed it. r²SCAN at 500 eV (PAW, Γ point, dipole correction) then relaxed it for up to 12 steps, towards 0.12 eV/Å. Atoms tagged 0 stayed where the potentials put them, and those tagged 2 moved as one body. The undoped stacks' and crystalline oxides' values were calculated beforehand in the DFT code, with the same PAW files. A threshold shift is the vacuum step of a blank, which is the same stack with a layer of HfO₂, less this stack's. The blank's layer has as many cations as this one. What HSE06 adds to the blank is taken from a blank with eight. No cell was tested for whether bonds still join the silica to the hafnia.", "check_against_measurements": "At this dose the method failed its check. With La, Al and Y, mean shifts from the blank were 0.37 V off, where predicting no shift gives 0.29, though the three came out in the measured order. From the stack with no layer, which wasn't the check's zero, they were 0.20 V off. The measured values were interpolated or scaled from other doses, and the other elements and quantities are unchecked at this one. Measured with La alone, in other stacks: −55 mV for each 10¹⁴/cm² (Suarez-Segovia et al., IEEE Electron Device Letters), and −0.35 V from a cap of unknown dose (Sato et al., VLSI Symposium 2008). No measured shift was compared for Nb.", "limits": "There is no silicon channel, gate metal or fixed charge, and the layer was put at the interface by hand. The potentials have no explicit long-range electrostatics. PET-MAD's energies favour large dipoles more than r²SCAN's do, so it probably exaggerates differences between layers. The slab's free faces can set its gap. The melt's height is fixed by an assumed volume for each oxide, which the added thickness mostly repeats.", "note": "This is one small glass. Its step scatters from glass to glass by 0.6 to 1.2 V, depending on the layer, so only the mean of many is a prediction. A state's shares are as the DFT code divides it among the atoms, and another division would give other shares.", "zero_of_the_shifts": "The blank only adds HfO₂ to HfO₂, which should shift nothing, yet its vacuum step lies 0.41 ± 0.05 V from that of the stack with no layer, for an unknown cause. So the zero of these shifts is unsure by about that much, and those from the blank were mostly more negative than the measured ones.", "threshold_shift_of_all_cells_V": {"mean": -0.447, "standard_error": 0.075, "cells": 128, "mean_from_the_stack_with_no_layer": -0.037}, "r2SCAN": {"vacuum_step_hafnia_less_silica_eV": -0.075, "slab_gap_eV": 2.681, "highest_filled_state_shares": {"Si": 0.0, "O": 0.94, "Hf": 0.05, "Nb": 0.0, "La": 0.0}, "lowest_empty_state_shares": {"Si": 0.03, "O": 0.31, "Hf": 0.0, "Nb": 0.65, "La": 0.01}, "threshold_shift_V": -1.648, "largest_force_left_eV_per_angstrom": 0.203, "dopants": {"La": {"effective_coordination_number": 5.16, "oxygen_bond_angstrom": 2.424, "share_of_its_oxygens_on_Si": 0.5, "share_of_its_oxygens_on_Hf": 0.27}, "Nb": {"effective_coordination_number": 4.82, "oxygen_bond_angstrom": 1.933, "share_of_its_oxygens_on_Si": 0.3, "share_of_its_oxygens_on_Hf": 0.33}}, "Si_O_Si_bridges": 40, "oxygens_on_one_Si": 15, "O_O_bonds": 0}, "structure_from_the_learned_potentials": {"cell_angstrom": [10.5, 10.5, 31.0], "elements": "Si Si O O Si O O Si O Si Si Si O O O O Si Si O O O O Si O O O O O Si O Si O O O O O Si O Si O Si O O O O O O O O O Si O Si Si Si Si O Si O O O O O Si Si O O O O O O Si O O O O O O Hf O O O O O Hf O O Hf O Hf O O Hf O O O Hf Hf O Hf Hf O O Hf O O O O Hf Hf O Hf Hf Hf O O O O Hf O O O O O O O Hf O Hf Hf O O Hf O O O O Hf Hf Hf O Hf O O Nb O O O O La Nb O O O La O O O Nb O O Nb La O O O La O La O O O Nb O O Nb La O O O", "tags": "100111101110010111010010101001011010100111000111111010001110000100111010112212212112222221111121121222211212222121211112221111112122212121211122111111111111111111111111111111111111", "positions_angstrom": [[9.47, 0.698, 13.145], [10.06, 7.42, 6.168], [2.42, 7.739, 7.307], [3.634, 7.896, 9.59], [8.48, 8.318, 12.167], [0.748, 3.705, 9.292], [4.476, 4.114, 9.728], [6.4, 3.985, 6.715], [6.616, 0.768, 10.911], [2.289, 2.947, 14.022], [6.37, 9.795, 14.89], [7.18, 6.887, 5.862], [9.618, 8.591, 7.22], [5.784, 2.505, 12.907], [2.889, 2.609, 8.231], [0.597, 9.25, 9.364], [0.91, 5.055, 10.261], [7.78, 3.598, 9.347], [6.654, 5.325, 5.772], [0.458, 6.475, 9.54], [2.307, 5.9, 5.511], [6.117, 7.909, 5.131], [8.513, 0.913, 15.932], [0.992, 3.598, 6.705], [3.355, 4.254, 14.082], [8.722, 7.001, 5.302], [9.514, 7.994, 11.009], [6.251, 1.048, 8.279], [8.091, 9.01, 7.585], [8.325, 1.764, 12.605], [3.432, 8.661, 8.157], [2.062, 0.663, 10.484], [2.504, 2.351, 12.472], [0.709, 1.144, 8.152], [0.323, 0.968, 12.371], [4.889, 4.062, 7.284], [0.435, 7.924, 10.282], [2.571, 5.163, 7.985], [4.986, 8.916, 5.756], [1.712, 7.955, 11.302], [1.519, 0.055, 9.09], [8.205, 7.08, 13.183], [0.806, 8.001, 5.264], [0.138, 6.085, 6.929], [6.625, 2.439, 6.134], [8.928, 9.696, 12.869], [8.271, 2.062, 9.335], [0.033, 4.785, 11.553], [5.278, 10.47, 15.855], [7.651, 4.338, 10.689], [3.038, 7.119, 10.895], [2.778, 10.134, 8.15], [1.94, 0.811, 12.112], [1.266, 2.675, 8.04], [3.678, 4.028, 8.351], [6.469, 0.862, 6.654], [9.577, 1.028, 14.715], [6.739, 1.315, 12.457], [7.796, 9.904, 15.704], [7.447, 4.266, 7.914], [7.717, 10.283, 6.598], [4.834, 8.659, 7.363], [3.55, 8.438, 5.07], [7.301, 0.701, 9.449], [1.484, 5.181, 6.759], [7.299, 7.582, 7.348], [2.48, 5.543, 10.763], [7.961, 9.75, 9.075], [5.91, 8.267, 14.489], [5.354, 0.035, 5.729], [4.278, 7.0, 11.981], [2.321, 7.546, 5.692], [3.677, 8.875, 17.393], [0.627, 9.268, 16.074], [3.66, 4.301, 25.879], [6.105, 7.795, 25.927], [7.814, 0.721, 22.279], [6.425, 6.043, 24.115], [7.542, 0.796, 24.395], [2.404, 2.189, 20.14], [3.704, 6.04, 23.918], [5.121, 4.313, 21.994], [5.085, 7.92, 21.722], [8.958, 9.543, 23.918], [7.542, 4.294, 24.401], [8.912, 7.796, 25.876], [3.659, 0.796, 25.87], [2.293, 7.792, 24.396], [6.1, 0.791, 25.92], [1.122, 0.659, 20.603], [3.218, 6.748, 15.545], [7.124, 3.834, 18.39], [9.148, 9.408, 21.814], [9.548, 3.884, 17.966], [8.906, 0.798, 25.871], [6.908, 8.352, 11.611], [3.894, 6.059, 21.739], [10.206, 6.043, 25.504], [2.872, 6.469, 20.083], [2.293, 4.295, 24.401], [4.958, 9.541, 25.498], [6.424, 2.546, 24.112], [1.178, 9.544, 24.117], [6.607, 7.68, 20.419], [2.489, 0.807, 22.254], [6.104, 4.29, 25.93], [2.578, 7.8, 22.256], [8.952, 2.549, 23.918], [4.956, 6.042, 25.506], [2.29, 0.795, 24.399], [3.703, 2.551, 23.92], [9.3, 5.88, 21.806], [7.545, 7.793, 24.4], [3.72, 2.688, 21.815], [1.174, 6.043, 24.109], [10.358, 7.716, 21.928], [9.876, 1.881, 19.803], [7.824, 7.774, 22.247], [9.189, 2.526, 21.854], [8.91, 4.301, 25.876], [3.706, 9.541, 23.914], [1.173, 2.544, 24.109], [5.025, 0.998, 21.963], [6.232, 5.441, 13.065], [2.637, 4.358, 22.245], [7.772, 4.293, 22.248], [1.316, 7.717, 20.448], [2.383, 9.554, 20.346], [10.205, 9.543, 25.506], [6.55, 0.707, 20.662], [0.855, 7.791, 25.926], [0.849, 0.795, 25.928], [4.955, 2.544, 25.505], [10.266, 4.114, 21.906], [0.853, 4.291, 25.926], [4.822, 3.045, 19.917], [3.662, 7.794, 25.869], [3.846, 9.625, 21.762], [10.204, 2.544, 25.503], [6.526, 4.387, 20.543], [7.843, 6.015, 20.337], [5.158, 9.953, 17.987], [6.429, 9.542, 24.107], [8.952, 6.046, 23.918], [6.049, 7.222, 12.899], [10.417, 9.488, 20.024], [2.86, 1.885, 15.073], [2.602, 10.205, 13.018], [0.924, 3.785, 14.237], [2.55, 9.193, 15.19], [7.886, 5.148, 17.012], [1.056, 6.779, 13.803], [6.44, 0.1, 13.49], [7.673, 9.49, 20.385], [5.047, 2.518, 15.66], [3.962, 1.4, 17.734], [6.88, 0.972, 18.608], [6.132, 8.241, 18.459], [8.456, 2.297, 18.534], [7.597, 2.54, 20.447], [7.432, 2.082, 16.08], [1.852, 5.637, 14.864], [8.918, 4.655, 13.053], [5.349, 5.986, 20.023], [10.331, 0.736, 22.087], [8.378, 4.721, 15.306], [4.186, 6.608, 17.831], [0.055, 5.941, 20.114], [9.802, 8.784, 17.648], [9.065, 6.477, 17.653], [1.075, 7.318, 18.359], [9.296, 0.881, 17.36], [3.473, 2.959, 18.594], [4.969, 10.03, 20.002], [6.273, 5.919, 16.787], [0.417, 5.396, 18.293], [4.482, 4.17, 11.906], [1.875, 4.234, 18.509], [4.2, 4.051, 17.259], [0.795, 5.564, 16.398]]}, "structure_after_r2SCAN": {"cell_angstrom": [10.5, 10.5, 31.0], "elements": "Si Si O O Si O O Si O Si Si Si O O O O Si Si O O O O Si O O O O O Si O Si O O O O O Si O Si O Si O O O O O O O O O Si O Si Si Si Si O Si O O O O O Si Si O O O O O O Si O O O O O O Hf O O O O O Hf O O Hf O Hf O O Hf O O O Hf Hf O Hf Hf O O Hf O O O O Hf Hf O Hf Hf Hf O O O O Hf O O O O O O O Hf O Hf Hf O O Hf O O O O Hf Hf Hf O Hf O O Nb O O O O La Nb O O O La O O O Nb O O Nb La O O O La O La O O O Nb O O Nb La O O O", "tags": "100111101110010111010010101001011010100111000111111010001110000100111010112212212112222221111121121222211212222121211112221111112122212121211122111111111111111111111111111111111111", "positions_angstrom": [[9.236, 0.707, 13.08], [10.06, 7.42, 6.168], [2.42, 7.739, 7.307], [3.563, 7.898, 9.587], [8.299, 8.318, 12.058], [0.714, 3.695, 9.239], [4.44, 4.122, 9.744], [6.4, 3.985, 6.715], [6.497, 0.715, 10.884], [2.008, 2.876, 13.989], [6.074, 9.701, 14.816], [7.18, 6.887, 5.862], [9.618, 8.591, 7.22], [5.493, 2.423, 12.838], [2.889, 2.609, 8.231], [0.575, 9.209, 9.35], [0.821, 5.021, 10.231], [7.782, 3.624, 9.368], [6.654, 5.325, 5.772], [0.353, 6.444, 9.521], [2.307, 5.9, 5.511], [6.117, 7.909, 5.131], [8.286, 0.73, 15.876], [0.992, 3.598, 6.705], [2.976, 4.234, 14.073], [8.722, 7.001, 5.302], [9.406, 7.966, 10.969], [6.251, 1.048, 8.279], [8.091, 9.01, 7.585], [8.062, 1.768, 12.636], [3.432, 8.661, 8.157], [1.947, 0.666, 10.462], [2.282, 2.326, 12.438], [0.709, 1.144, 8.152], [0.068, 1.019, 12.271], [4.889, 4.062, 7.284], [0.342, 7.889, 10.272], [2.571, 5.163, 7.985], [4.986, 8.916, 5.756], [1.601, 7.879, 11.316], [1.482, 0.025, 9.066], [8.004, 7.132, 13.134], [0.806, 8.001, 5.264], [0.138, 6.085, 6.929], [6.625, 2.439, 6.134], [8.717, 9.718, 12.728], [8.219, 2.069, 9.394], [-0.03, 4.642, 11.487], [4.966, 10.33, 15.797], [7.674, 4.412, 10.676], [2.939, 7.089, 10.858], [2.778, 10.134, 8.15], [1.69, 0.815, 12.064], [1.266, 2.675, 8.04], [3.678, 4.028, 8.351], [6.469, 0.862, 6.654], [9.352, 0.932, 14.676], [6.502, 1.268, 12.434], [7.523, 9.768, 15.584], [7.447, 4.266, 7.914], [7.717, 10.283, 6.598], [4.834, 8.659, 7.363], [3.55, 8.438, 5.07], [7.266, 0.695, 9.469], [1.484, 5.181, 6.759], [7.299, 7.582, 7.348], [2.385, 5.519, 10.703], [7.955, 9.756, 9.069], [5.657, 8.171, 14.418], [5.354, 0.035, 5.729], [4.149, 6.954, 11.941], [2.321, 7.546, 5.692], [3.173, 8.709, 17.28], [0.197, 9.159, 15.973], [3.026, 4.026, 25.747], [5.471, 7.52, 25.795], [7.189, 0.476, 22.149], [5.791, 5.768, 23.983], [6.908, 0.52, 24.263], [1.802, 1.876, 20.002], [3.07, 5.765, 23.787], [4.508, 4.04, 21.86], [4.45, 7.661, 21.593], [8.325, 9.268, 23.786], [6.908, 4.019, 24.269], [8.279, 7.521, 25.744], [3.025, 0.521, 25.738], [1.659, 7.517, 24.265], [5.466, 0.516, 25.788], [0.492, 0.378, 20.491], [2.606, 6.806, 15.285], [6.471, 3.528, 18.184], [8.528, 9.139, 21.69], [8.928, 3.674, 17.897], [8.272, 0.522, 25.739], [6.754, 8.296, 11.465], [3.27, 5.78, 21.608], [9.573, 5.768, 25.372], [2.252, 6.186, 19.956], [1.66, 4.02, 24.269], [4.324, 9.266, 25.366], [5.79, 2.27, 23.981], [0.545, 9.269, 23.985], [5.991, 7.409, 20.318], [1.862, 0.536, 22.125], [5.47, 4.015, 25.798], [1.946, 7.516, 22.127], [8.318, 2.274, 23.787], [4.322, 5.767, 25.374], [1.656, 0.52, 24.267], [3.069, 2.276, 23.788], [8.665, 5.608, 21.686], [6.911, 7.518, 24.268], [3.094, 2.418, 21.691], [0.54, 5.768, 23.978], [9.718, 7.447, 21.832], [9.274, 1.622, 19.711], [7.186, 7.487, 22.109], [8.573, 2.267, 21.722], [8.277, 4.026, 25.744], [3.072, 9.266, 23.782], [0.539, 2.269, 23.977], [4.409, 0.735, 21.836], [6.082, 5.388, 12.961], [2.013, 4.077, 22.104], [7.145, 4.019, 22.099], [0.703, 7.455, 20.372], [1.782, 9.282, 20.222], [9.572, 9.268, 25.374], [5.948, 0.464, 20.551], [0.221, 7.516, 25.794], [0.215, 0.52, 25.796], [4.321, 2.269, 25.374], [9.642, 3.854, 21.808], [0.22, 4.016, 25.795], [4.19, 2.788, 19.789], [3.028, 7.519, 25.737], [3.234, 9.37, 21.633], [9.57, 2.269, 25.372], [5.895, 4.121, 20.396], [7.228, 5.74, 20.179], [4.696, 9.715, 17.898], [5.795, 9.267, 23.975], [8.318, 5.77, 23.786], [5.938, 7.168, 12.819], [9.804, 9.198, 19.923], [2.598, 1.791, 15.011], [2.262, 10.169, 12.972], [0.573, 3.577, 14.2], [2.178, 9.332, 15.186], [7.337, 4.898, 16.895], [0.168, 6.312, 13.708], [6.176, 0.031, 13.436], [7.043, 9.233, 20.278], [4.731, 2.424, 15.781], [3.453, 1.165, 17.604], [6.321, 0.674, 18.458], [5.562, 7.956, 18.334], [7.873, 2.031, 18.388], [6.988, 2.288, 20.278], [7.209, 1.901, 16.15], [1.355, 5.522, 14.777], [8.867, 4.719, 13.056], [4.73, 5.733, 19.9], [9.704, 0.453, 21.975], [7.841, 4.484, 15.206], [3.604, 6.424, 17.699], [-0.544, 5.681, 20.026], [9.343, 8.532, 17.481], [8.55, 6.23, 17.481], [0.508, 7.061, 18.275], [8.957, 0.622, 17.347], [2.828, 2.672, 18.484], [4.385, 9.766, 19.879], [5.684, 5.613, 16.649], [-0.163, 5.143, 18.227], [4.253, 4.148, 11.946], [1.196, 3.892, 18.456], [3.539, 3.861, 17.214], [0.442, 5.31, 16.361]]}, "run_times": ["melt and quench of 2 cells with the learned potential PET-MAD, 64 runs (180 atoms): 2,250 to 5,180 s each on 4 vCPUs (AMD EPYC, Intel Xeon).", "r²SCAN relaxation, 128 runs (180 atoms): 137 to 967 s each on 16 vCPUs (AMD EPYC, Intel Xeon).", "HSE06 single point, 4 runs (180 atoms): 591 to 1,078 s each on 16 vCPUs (AMD EPYC, Intel Xeon)."]}